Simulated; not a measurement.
{"material": "amorphous Ge₅₀S₅₀", "family": "selector and phase-change alloys", "design": {"base": "Ge", "second": "S", "second_percent": 50, "third": null, "third_percent": 0, "fourth": null, "fourth_percent": 0}, "nominal_atomic_percent": {"Ge": 50.0, "S": 50.0}, "method": "One cell of this glass, which learned potentials quenched from the melt and DFT then relaxed. One cell's values scatter about the glass's. The melts were cooled under a load, which was chosen to bring six trial glasses near their measured densities. So fast a quench leaves more disorder than a real glass has, and the composition may really crystallise or unmix. VASP then calculated the cells in r²SCAN+rVV10 at one k-point, without spin. A learned potential proposes how the ions follow a strain or a field, and directions in which it slides are pinned. That can leave one cell's modulus a fifth too high. The moduli are Voigt's averages, an upper bound. Neighbours are counted within 0.4 Å of the sum of their covalent radii but not across four-membered rings, and their means are over the atoms. The mean bond length averages each kind of bond's median. The formation energy is from the elements' crystals and molecules, with no correction. The electrons' responses are plain r²SCAN's. The spectrum is of independent electrons on a finer mesh, with the empty bands raised by HSE06's shift. Tauc's line is fitted where α is 100,000 to 400,000 per cm. The index is at 1550 nm, from that spectrum alone. The index leaves out the defects' absorption, below the Tauc gap or under 0.25 eV in r²SCAN. A nearly gapless cell's index can be a fifth from the others'.", "check_against_measurements": {"summary": "Against measurements on chalcogenide films and glasses, this method's mean error, and its root-mean-square error in a change, were: density 3% low and 4% (32 cases, and 1 with no value); Young's modulus 14% low and 20% (32 cases); index 7% high and 11% (18 cases); dielectric constant κ 4% high and 24% (8 cases, and 2 with no value); Tauc gap 22% low and 29% (27 cases). Over amorphous materials of all sorts, they were 1% high and 2% for 50 bond lengths, and 1% high and 13% for 53 coordination numbers. Between like materials the Tauc gap did no better than predicting no change. There were too few cases to judge dielectric constant κ. No formation energy or thermal conductivity was compared.", "properties": {"density": {"bar": "met", "least_change_taken_as_resolved": "10%"}, "Young's modulus": {"bar": "missed, with an error in a change of 20%, against a bar of 13% and 44% for predicting no change", "least_change_taken_as_resolved": "22%"}, "refractive index": {"bar": "missed, with an error in a change of 11%, against a bar of 3.5% and 22% for predicting no change", "least_change_taken_as_resolved": "13%"}, "mean bond length": {"bar": "missed, with an error in a change of 2.7% among films, against a bar of 2% and 22% for predicting no change", "least_change_taken_as_resolved": "4%"}, "mean coordination number": {"bar": "missed, with an error in a change of 13% (15% among films), against a bar of 10% and 69% for predicting no change", "least_change_taken_as_resolved": "17%"}}, "failed": {"Tauc gap, between like materials": "an error in a change of 29%, against a bar of 9% and 24% for predicting no change"}}, "atoms_in_the_cell": {"Ge": 50, "S": 50}, "density_g_per_cm3": 3.696, "youngs_modulus_gpa": 36.189, "mean_coordination": 2.94, "mean_bond_length_angstrom": 2.357, "formation_energy_ev_per_atom": -0.173, "static_dielectric_constant": 18.559, "refractive_index": 3.151, "tauc_gap_ev": 0.924, "bulk_modulus_gpa": 25.297, "shear_modulus_gpa": 14.343, "electronic_dielectric_constant": 9.294, "hse06_gap_between_levels_at_gamma_ev": 1.224, "failures": [], "structure_from_the_learned_potential": {"cubic_cell_side_angstrom": 13.347, "positions_angstrom": {"Ge": [[9.724, 6.63, 12.036], [0.059, 13.131, 2.724], [13.086, 9.026, 1.429], [7.34, 4.193, 5.839], [12.905, 12.507, 5.902], [9.993, 5.11, 8.294], [7.094, 11.691, 0.03], [9.749, 9.079, 4.593], [0.719, 12.823, 10.067], [9.428, 0.473, 11.529], [8.931, 12.509, 3.695], [11.332, 4.469, 0.999], [7.879, 7.659, 10.364], [10.973, 1.82, 7.291], [7.519, 2.171, 12.194], [6.291, 6.007, 7.327], [1.856, 3.42, 1.294], [13.121, 2.866, 6.251], [9.575, 10.36, 6.761], [12.101, 9.341, 11.524], [0.217, 10.663, 3.229], [4.437, 8.359, 8.158], [1.909, 1.583, 6.743], [11.513, 9.942, 8.329], [12.97, 2.556, 0.832], [3.223, 9.59, 2.033], [3.362, 6.068, 12.322], [5.451, 2.606, 3.986], [6.484, 12.425, 10.324], [5.259, 7.368, 4.694], [0.263, 7.05, 9.226], [6.587, 4.536, 9.331], [3.358, 2.935, 5.246], [5.271, 1.324, 1.819], [0.426, 4.567, 11.191], [12.012, 0.954, 10.733], [0.629, 10.816, 8.521], [1.863, 4.13, 3.677], [3.072, 10.384, 11.549], [3.931, 2.715, 0.157], [11.467, 7.046, 1.605], [2.521, 0.957, 9.147], [3.602, 2.498, 10.888], [3.936, 12.714, 3.037], [4.459, 12.629, 8.824], [6.175, 10.912, 6.074], [9.234, 5.782, 3.839], [7.815, 4.161, 1.447], [7.162, 9.615, 2.392], [2.071, 5.84, 6.406]], "S": [[6.054, 0.285, 12.216], [8.572, 3.524, 9.211], [6.359, 10.502, 11.436], [2.76, 4.566, 10.446], [6.448, 5.946, 11.06], [12.087, 0.511, 1.079], [9.335, 12.129, 12.969], [9.842, 10.471, 2.861], [13.081, 3.609, 4.085], [7.633, 8.126, 4.242], [9.259, 12.4, 5.978], [11.178, 7.273, 4.002], [12.008, 0.443, 4.356], [7.5, 1.784, 1.342], [2.271, 10.165, 3.945], [8.428, 6.861, 8.116], [0.744, 9.282, 10.392], [3.833, 4.521, 6.812], [6.977, 1.999, 5.562], [1.766, 12.775, 6.038], [0.282, 4.883, 7.299], [10.155, 4.399, 12.431], [1.242, 5.302, 0.035], [12.001, 7.156, 11.902], [12.593, 10.37, 5.238], [2.1, 6.349, 4.224], [9.58, 4.497, 5.832], [3.497, 10.564, 9.086], [11.983, 13.028, 7.809], [4.775, 4.758, 0.287], [3.936, 11.426, 1.063], [2.033, 12.389, 11.882], [9.398, 7.505, 0.826], [6.518, 4.65, 3.606], [5.566, 2.54, 9.757], [9.915, 3.698, 2.577], [12.269, 10.536, 0.012], [4.964, 8.231, 2.385], [11.832, 7.731, 7.951], [4.522, 9.337, 5.957], [5.201, 12.808, 6.705], [6.62, 11.424, 3.901], [10.457, 10.175, 10.346], [0.198, 2.253, 12.002], [1.808, 8.426, 0.752], [7.489, 9.921, 7.561], [2.13, 7.774, 7.537], [8.475, 13.059, 9.556], [11.877, 2.666, 9.287], [2.016, 0.844, 2.629]]}}, "structure_relaxed_by_dft": {"cubic_cell_side_angstrom": 13.298, "positions_angstrom": {"Ge": [[9.701, 6.675, 11.885], [13.258, 13.136, 2.722], [13.014, 9.023, 1.45], [7.249, 4.205, 5.749], [12.728, 12.511, 5.921], [9.948, 5.14, 8.162], [7.075, 11.735, 0.082], [9.661, 9.062, 4.585], [0.89, 12.66, 10.049], [9.46, 0.446, 11.479], [8.78, 12.44, 3.627], [11.293, 4.524, 0.975], [7.835, 7.742, 10.223], [10.88, 1.915, 7.312], [7.604, 2.224, 12.117], [6.243, 5.926, 7.337], [1.888, 3.538, 1.242], [13.048, 2.91, 6.219], [9.488, 10.375, 6.759], [12.072, 9.429, 11.484], [0.149, 10.667, 3.255], [4.835, 8.13, 8.134], [1.847, 1.575, 6.691], [11.51, 9.984, 8.302], [12.951, 2.629, 0.853], [3.176, 9.515, 2.02], [3.324, 6.064, 12.173], [5.449, 2.467, 3.912], [6.467, 12.484, 10.192], [4.862, 7.083, 4.618], [0.054, 7.031, 9.435], [6.556, 4.547, 9.353], [3.349, 2.769, 5.161], [5.281, 1.216, 1.733], [0.348, 4.442, 11.082], [12.078, 0.838, 10.669], [0.875, 10.673, 8.457], [1.933, 4.163, 3.682], [3.517, 10.376, 11.481], [3.908, 2.677, 0.116], [11.387, 7.084, 1.566], [2.506, 0.95, 9.057], [3.547, 2.458, 10.824], [3.852, 12.572, 3.037], [4.424, 12.607, 8.706], [5.994, 10.747, 6.0], [9.06, 5.872, 3.668], [7.796, 4.161, 1.392], [7.095, 9.388, 2.418], [2.25, 5.668, 6.667]], "S": [[6.125, 0.356, 12.132], [8.563, 3.583, 9.2], [6.163, 10.555, 11.349], [2.711, 4.518, 10.355], [6.416, 6.05, 11.018], [11.946, 0.626, 1.082], [9.297, 12.047, 12.951], [9.759, 10.424, 2.821], [13.067, 3.775, 4.072], [7.587, 8.094, 4.401], [9.187, 12.4, 5.903], [11.082, 7.219, 3.949], [11.895, 0.542, 4.361], [7.507, 1.773, 1.32], [2.279, 10.301, 3.911], [8.357, 6.902, 7.989], [0.75, 9.214, 10.393], [3.935, 4.217, 6.84], [6.927, 1.986, 5.578], [1.645, 12.7, 6.03], [0.332, 4.844, 7.36], [10.164, 4.447, 12.33], [1.18, 5.332, 13.269], [11.982, 7.222, 11.868], [12.496, 10.355, 5.263], [2.247, 6.378, 4.471], [9.47, 4.592, 5.68], [3.594, 10.519, 9.029], [11.834, 13.043, 7.838], [4.752, 4.746, 0.178], [4.005, 11.295, 1.055], [2.391, 12.449, 11.773], [9.363, 7.599, 0.705], [6.373, 4.583, 3.559], [5.551, 2.555, 9.743], [9.886, 3.698, 2.55], [12.33, 10.608, 0.032], [4.834, 8.052, 2.42], [11.679, 7.71, 8.019], [4.389, 9.115, 5.992], [5.02, 12.687, 6.528], [6.476, 11.283, 3.857], [10.415, 10.248, 10.325], [0.269, 2.193, 11.997], [1.748, 8.269, 0.86], [7.357, 10.046, 7.608], [2.566, 7.339, 8.066], [8.536, 12.962, 9.497], [11.884, 2.643, 9.318], [1.96, 0.757, 2.567]]}}, "run_times": ["melt and quench on a learned NEP in LAMMPS, and an anneal on PET-MAD-S 1.6, 6 runs (100 atoms): 1,408 to 1,662 s each on 4 vCPUs (AMD EPYC).", "r²SCAN+rVV10 relaxation in VASP, 6 runs (100 atoms): 354 to 883 s each on 16 vCPUs (AMD EPYC, Intel Xeon).", "r²SCAN response to a field in VASP, 3 runs (100 atoms): 868 to 2,452 s each on 16 vCPUs (AMD EPYC, Intel Xeon).", "r²SCAN+rVV10 force constants in VASP, 3 runs (100 atoms): 383 to 588 s each on 16 vCPUs (AMD EPYC, Intel Xeon).", "r²SCAN+rVV10 elastic constants in VASP, 6 runs (100 atoms): 597 to 1,212 s each on 16 vCPUs (AMD EPYC, Intel Xeon).", "HSE06 levels in VASP, 4 runs (100 atoms): 102 to 167 s each on 16 vCPUs (AMD EPYC, Intel Xeon).", "r²SCAN optical spectrum in VASP, 4 runs (100 atoms): 361 to 754 s each on 16 vCPUs (AMD EPYC, Intel Xeon).", "r²SCAN response to a field in VASP, with no result: 4,516 s on 16 vCPUs (Intel Xeon)."]}